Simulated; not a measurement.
{"material": "amorphous Hf₈₈Zr₁₂ oxide", "nominal_atomic_percent": {"Hf": 29.33, "O": 66.67, "Zr": 4.0}, "how_its_cells_were_made": "The learned potential PET-MAD-S 1.6 cooled 6 melts of about 99 atoms (starting temperature 4300 to 4500 K) at 95 to 290 K/ps, with its pressure corrected to DFT's, to 45% of their starting temperature, and then to 300 K in a few ps. VASP, in r²SCAN+rVV10 without spin, then relaxed each glass's atoms and volume at 0 K. Springs kept the hot anions from pairing. So fast a quench leaves more disorder than a real glass has, and the composition may really crystallise or unmix.", "cell": "Number 2 of 6. One cell's values scatter about the glass's.", "atoms_in_the_cell": {"Hf": 29, "O": 66, "Zr": 4}, "structure": {"method": "A learned potential's quench, last relaxed in r²SCAN+rVV10 by our DFT code.", "cubic_cell_side_angstrom": 10.623, "positions_angstrom": {"Hf": [[3.59, 0.4, 3.23], [1.81, 7.84, 7.85], [9.32, 8.41, 5.17], [7.16, 8.92, 3.08], [0.54, 1.59, 9.05], [9.29, 2.24, 6.68], [8.71, 3.71, 10.04], [3.06, 9.85, 0.23], [6.56, 7.98, 7.15], [6.24, 1.73, 1.69], [1.07, 10.43, 5.74], [7.14, 4.94, 1.76], [3.65, 4.39, 2.18], [9.32, 9.57, 8.69], [3.8, 2.19, 10.11], [2.29, 4.56, 8.26], [5.81, 5.31, 8.91], [9.89, 5.26, 6.79], [10.49, 5.19, 2.78], [4.27, 8.59, 5.08], [6.77, 1.62, 8.48], [9.22, 0.94, 3.6], [2.26, 6.62, 0.2], [3.85, 0.37, 7.2], [6.02, 1.88, 5.13], [2.24, 6.01, 5.07], [6.65, 8.94, 10.51], [4.68, 7.4, 2.12], [1.01, 1.82, 1.56]], "O": [[8.07, 10.07, 4.45], [10.58, 2.81, 10.52], [5.76, 5.7, 3.1], [5.47, 3.65, 1.55], [8.93, 7.96, 3.21], [8.54, 3.96, 6.02], [2.25, 9.77, 7.33], [2.73, 4.29, 6.34], [6.22, 7.48, 9.06], [7.12, 5.39, 10.43], [2.89, 4.31, 3.98], [2.12, 1.75, 3.45], [4.22, 4.06, 9.22], [2.36, 1.39, 6.11], [3.69, 6.96, 3.89], [8.36, 5.06, 3.41], [5.86, 1.78, 10.24], [2.39, 2.52, 8.61], [4.01, 0.24, 9.21], [10.42, 10.58, 9.88], [6.98, 3.64, 8.68], [4.95, 1.9, 3.35], [0.26, 3.39, 7.4], [6.25, 5.95, 6.99], [1.74, 5.37, 1.83], [7.29, 10.27, 9.04], [7.44, 1.85, 3.53], [4.29, 0.7, 1.29], [4.1, 5.92, 0.85], [3.12, 7.41, 6.26], [2.72, 8.1, 1.7], [9.34, 5.19, 0.98], [7.56, 1.33, 6.43], [1.91, 10.39, 1.94], [5.0, 9.19, 6.99], [0.32, 7.48, 1.03], [2.81, 3.03, 1.06], [0.41, 4.76, 4.91], [10.56, 9.88, 4.09], [2.52, 9.55, 4.4], [4.62, 0.21, 5.17], [10.37, 0.44, 7.32], [3.18, 6.36, 8.8], [0.41, 8.54, 6.2], [8.3, 8.91, 6.92], [7.05, 10.3, 1.57], [10.44, 1.69, 5.06], [1.98, 1.03, 10.45], [8.88, 2.05, 8.73], [10.47, 7.89, 8.61], [5.22, 1.85, 7.22], [0.13, 3.25, 2.77], [4.74, 8.71, 0.39], [9.18, 5.29, 8.7], [2.14, 8.47, 9.77], [5.0, 9.21, 3.16], [6.71, 7.57, 1.57], [5.92, 3.8, 5.18], [8.74, 6.56, 5.79], [6.34, 7.78, 4.98], [10.0, 0.71, 1.9], [7.82, 3.01, 1.07], [1.13, 6.05, 7.03], [0.82, 7.01, 3.84], [8.57, 8.32, 10.22], [0.97, 5.54, 9.73]], "Zr": [[9.76, 6.69, 10.16], [6.98, 5.42, 4.95], [1.64, 3.03, 5.01], [0.89, 8.63, 2.62]]}}, "density": {"method": "The volume that VASP's r²SCAN+rVV10 gave after the learned potential's quench.", "known_error": "It was 4% from the measured density (root mean square) in 45 oxide glasses and dense films.", "g_per_cm3": 9.14}, "thermal_conductivity": {"method": "Calculated by the harmonic theory of Allen and Feldman, in r²SCAN+rVV10 without spin, by our plane-wave PAW DFT code. That relaxed the cell's atoms again at its volume, to 0.003 eV/Å, and found its force constants by perturbation theory, at 500 eV and Γ. They were interpolated to 4×4×4 wavevectors, with the long-ranged forces of the Born charges. A mode's diffusivity sums its couplings to the others by the heat flux, and we gave that sum's delta function a Gaussian's standard deviation of 1.1 meV, which is four spacings of the lower half of the modes. The modes have Bose–Einstein statistics, and the structure is frozen at every temperature. Anharmonicity, the long free paths of sound waves, any electrons' heat and a film's interfaces are left out.", "known_error": "It usually reads low, and it failed its check on films. For about 55 bulk oxide glasses at room temperature, it gave a median 0.8 of the measured value, and 0.65 to 1.1 for eight in ten. About a quarter of those were measured as diffusivities, which we multiplied by our own heat capacities. For 19 oxide and nitride films the median was 0.8 too, but that range was 0.5 to 1.6, and it predicted the changes between one laboratory's films no better than assuming none. In–Zn and In–Ga–Zn oxides read 0.45 to 0.75, and no oxide of Hf or Zr could be checked. Other temperatures are nearly unchecked, and the cold values can be much lower still, as Si₃N₄'s was at 100 K.", "at_300_k_w_per_m_k": 0.906, "along_x_y_and_z_at_300_k_w_per_m_k": [0.838, 0.899, 0.982], "by_temperature_w_per_m_k": {"100 K": 0.442, "150 K": 0.614, "200 K": 0.744, "250 K": 0.839, "300 K": 0.906, "400 K": 0.991, "500 K": 1.04, "600 K": 1.07}}, "dielectric_response": {"method": "Perturbation theory in r²SCAN+rVV10 by our DFT code, on a shifted 2×2×2 mesh, with the ions' part from the harmonic modes at Γ. One soft mode can dominate that part in a cell.", "known_error": "These weren't themselves checked against measurements. In 356 oxide cells both constants were a median 2% above those of a method in VASP, whose static constant erred by about 25% against measured oxides. That one was 1.6 to 1.8 times too high for five of nine films with much La or Zr, and only 0.4 to 0.6 of the four highest measured constants, those of Nb₂O₅, SrTa₂O₆, LaLuO₃ and a bismuth borate.", "electronic_dielectric_constant": 4.51, "static_dielectric_constant": 21.6, "mean_born_charges_e": {"Hf": 5.01, "O": -2.53, "Zr": 5.34}}, "notes_on_the_results": {"remarks": ["2 of the 6 melts showed Bragg peaks at first, and ended amorphous only when cooled again, faster."]}, "run_times": ["r²SCAN+rVV10 relaxation, perturbation theory with a field and Allen–Feldman sums in our DFT code (99 atoms): 746 s on 16 vCPUs (AMD EPYC)."]}